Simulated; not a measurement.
{"formula": "AgPbSeF", "space_group": "P4/nmm", "property": "elastic stiffness", "method": {"name": "r²SCAN, from the stresses under strains of about 1% with the atoms relaxed, at 0 K", "program": "dft", "known_error": "In our tests of r²SCAN on semiconductors and insulators without moments, the bulk modulus was typically 6% from the measured one (167 crystals), and the shear modulus 4%, mostly too high (57)."}, "notes": ["The constants are the independent ones, in Voigt's notation, with x along a and y in the plane of a and b.", "The first three moduli are a polycrystal's, as Hill's means of Reuss's and Voigt's bounds, and they give the sound speeds and the Debye temperature. The hydrostatic bulk modulus is a single crystal's, in the limit of zero pressure. The minimum conductivity is Cahill's estimate of what vibrations alone would carry in the same solid fully disordered, at high temperature, and isn't the crystal's.", "An elastically stable crystal can still have unstable vibrations.", "The values leave out spin–orbit coupling.", "The remaining notes are on the crystal's structure and ground state.", "r²SCAN puts Cu's and Ag's filled d levels too high, so such a compound's gap is typically 0.6 to 1.1 eV too narrow, and can close.", "With spin–orbit coupling a gap in r²SCAN is usually too narrow, so it needn't be nearer the real one than the gap without."], "structure": {"origin_choice": 2, "cell": {"a": 4.127, "c": 9.53}, "sites": [["Ag", "2a", 0.75, 0.25, 0], ["Pb", "2c", 0.25, 0.25, 0.3436], ["Se", "2c", 0.25, 0.25, 0.8038], ["F", "2b", 0.75, 0.25, 0.5]], "relaxed_in": "r²SCAN", "starting_structure": "a calculated one, made by putting other elements into a structure from the Materials Project or the Crystallography Open Database and relaxing it with the learned potential PET-OMat"}, "values": {"bulk_modulus_GPa": 62.9, "shear_modulus_GPa": 22.6, "young_modulus_GPa": 60.6, "poisson_ratio": 0.34, "elastically_stable": true, "elastic_constants_GPa": {"C11": 102, "C12": 48.6, "C13": 49.6, "C33": 74.0, "C44": 23.2, "C66": 25.5}, "density_g_per_cm3": 8.45, "hydrostatic_bulk_modulus_GPa": 62.1, "bulk_modulus_bounds_GPa": [62.1, 63.7], "shear_modulus_bounds_GPa": [22.3, 23.0], "universal_anisotropy_index": 0.2, "bulk_over_shear_modulus": 2.78, "young_moduli_along_x_y_z_GPa": [65.1, 65.1, 41.3], "linear_compressibilities_along_x_y_z_per_TPa": [3.93, 3.93, 8.25], "longitudinal_sound_speed_km_per_s": 3.32, "transverse_sound_speed_km_per_s": 1.64, "mean_sound_speed_km_per_s": 1.84, "debye_temperature_K": 201, "minimum_lattice_thermal_conductivity_W_per_m_K": 0.49}, "ground_state": {"method": "r²SCAN", "program": "dft", "energy_above_hull_meV_per_atom": 4, "magnetic_order": "none"}, "run_times": {"this_property": ["r²SCAN relaxation in a fixed cell for the elastic constants, 5 runs (8 atoms, 100 k-points): from 4 s (1 step) to 15 s (3 steps) on 4 vCPUs, summing to 58 s."]}}